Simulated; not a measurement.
{"formula": "Ba8ZrTi7O24", "space_group": "I4mm", "property": "surface energy and band edges", "of": {"face": "(0 0 1)", "terminations": ["ZrTi3O8, with 3 O at 1.96 Å beneath it as cut", "4 Ba, with 4 O at 0.14 Å beneath it as cut"]}, "method": {"name": "r²SCAN on a slab", "program": "dft"}, "notes": ["Those differ slightly, which adds to the error of any difference between the runs, and can by itself fail a check.", "The cut breaks 24.9 Ba–O (2.81 to 2.84 Å), 4.7 Ti–O (2.30 to 2.32 Å) and 1.6 Zr–O (2.22 Å) bonds per nm², for the two new faces together.", "The slab's two sides differ, so its energy and stress are their means, and any pair of numbers is in the order of the terminations.", "The slab is bare and stoichiometric. A learned potential (PET-OMat) chose its cut.", "The remaining notes are on the crystal's structure and ground state.", "The gap in r²SCAN is typically 20 to 30% too narrow, by our tests."], "caution": "Some of these results are doubtful; see the notes after them.", "values": {"mean_surface_energy_J_per_m2": null, "ionisation_energy_eV": null, "electron_affinity_eV": null}, "structure": {"cell": {"a": 8.01, "c": 16.438}, "sites": [["Ba", "8c", 0.2455, 0.2455, 0], ["Ba", "8c", 0.2481, 0.2481, 0.2528], ["Zr", "2a", 0, 0, 0.6266], ["Ti", "2a", 0, 0, 0.1312], ["Ti", "2a", 0, 0, 0.3795], ["Ti", "2a", 0, 0, 0.8773], ["Ti", "4b", 0, 0.5, 0.1321], ["Ti", "4b", 0, 0.5, 0.381], ["O", "2a", 0, 0, 0.2433], ["O", "2a", 0, 0, 0.4918], ["O", "2a", 0, 0, 0.7503], ["O", "2a", 0, 0, 0.9914], ["O", "4b", 0, 0.5, 0.2431], ["O", "4b", 0, 0.5, 0.4911], ["O", "8d", 0.2487, 0, 0.1222], ["O", "8d", 0.2489, 0, 0.3712], ["O", "8d", 0.2512, 0, 0.8719], ["O", "8d", 0.2592, 0, 0.6199]], "relaxed_in": "r²SCAN", "starting_structure": "an ordered model of a disordered alloy, made by putting other elements into a structure from the Materials Project or the Crystallography Open Database and relaxing it with the learned potential PET-OMat", "slab": {"atoms": 120, "thickness_A": 24.7, "surface_cell": {"a": 8.01, "b": 8.01, "gamma": 90.0}}}, "ground_state": {"method": "r²SCAN", "program": "dft", "energy_above_hull_meV_per_atom": 5, "magnetic_order": "none"}, "notes_on_the_results": {"notes": ["As cut, the slab has an electric field inside, from a polar cut or from charge that passes between its sides, and it wasn't relaxed. Another termination of this face needn't have one. Such a field tilts a slab's levels, and makes its energy depend on its thickness. So its figures are unreliable, and none is given as a value."], "on_the_method": {"known_error": "None applies, since it gives no value."}}, "run_times": {"this_property": ["The learned potential PET-OMat, first guess at the structure, which DFT may not use (40 atoms): 14 s on 4 vCPUs (AMD EPYC).", "The learned potential PET-OMat, screening and relaxations of candidate slabs, 6 runs: from 76 s (at most 128 atoms, 1 face) to 8.7 min (at most 200 atoms, 5 faces) on 16 vCPUs, summing to 23 min.", "r²SCAN single point, 20 runs: from 22 s (120 atoms, 2 k-points, cell with vacuum) to 7.6 min (200 atoms, 9 k-points, cell with vacuum) on 16 vCPUs (AMD EPYC), summing to 62 min.", "r²SCAN single point, 6 runs (40 atoms): from 24 s (3×3×3 k-mesh) to 76 s (54 k-points) on 4 vCPUs (AMD EPYC), summing to 4.6 min.", "r²SCAN single point, 2 runs (200 atoms, 28 k-points, cell with vacuum): 14 to 16 min each on 32 vCPUs (AMD EPYC).", "r²SCAN relaxation in a fixed cell, 4 runs (cell with vacuum): from 39 s (80 atoms, 4 k-points, 6 steps) to 2.5 min (200 atoms, 2 k-points, 8 steps) on 16 vCPUs, summing to 6.7 min.", "r²SCAN single point with band energies, 2 runs (cell with vacuum): 2.7 min (120 atoms, 9 k-points, bands at 10 k-points) and 8.9 min (200 atoms, 6 k-points, bands at 14 k-points) on 16 vCPUs (AMD EPYC).", "r²SCAN single point with band energies (40 atoms, 16 k-points, bands at 1 k-point): 33 s on 4 vCPUs (Intel Xeon).", "HSE06 single point (40 atoms, 16 k-points): 31 s on 16 vCPUs (AMD EPYC).", "HSE06 single point (120 atoms, 2 k-points, cell with vacuum): 54 min on 32 vCPUs (Intel Xeon).", "HSE06 single point (80 atoms, 4 k-points, cell with vacuum): 63 min on 16 vCPUs (AMD EPYC).", "r²SCAN single point, 4 runs (120 atoms, cell with vacuum): from 3.1 min (9 k-points) to 12 min (49 k-points) on 16 vCPUs, summing to 31 min.", "Together these used 98 vCPU-hours.", "These runs were for 9 cuts of its faces together."]}}